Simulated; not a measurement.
{"formula": "C12H21NO", "space_group": "P2_1", "property": "relaxed structure and formation energy", "method": {"name": "r²SCAN+rVV10", "program": "dft", "known_error": "On molecular and organic crystals with hydrogen in our tests, none with a Hubbard U, it put 14 formation energies 0.1 eV per atom below their measured enthalpies, and made volumes 5% too small, on average. Its competing phases and elements may have used any of our builds. Put on one zero, their energies agreed within 0.13 meV per atom in nine of ten, but about one magnetic run in fifty ended in another state."}, "notes": ["The hull is built from a list of measured and predicted phases of these elements, in the same method. Most of those were relaxed by a learned potential and then loosely by DFT, which in a few left the potential's cell as it was.", "The formation energy leaves out zero-point energy, which matters with so much hydrogen.", "The cohesive energy is relative to free atoms, and not to free molecules.", "An organic compound can lie far above the hull and still keep, since its bonds change only over high barriers.", "The groups are judged by their atoms' distances, and leave out bonds to metals.", "A label such as C1 counts that element's sites, in the structure's order.", "The formation energy is relative to graphite, H₂ molecules, O₂ molecules and N₂ molecules.", "Our list of phases has no other structure of this formula, so none was compared.", "In a crystal of molecules, the gap in r²SCAN+rVV10 was typically 35 to 45% narrower than by G₀W₀ in our tests."], "structure": {"cell": {"a": 6.193, "b": 10.384, "c": 8.465, "beta": 102.46}, "sites": [["C", "2a", 0.0251, 0, 0.4093], ["C", "2a", 0.0479, 0.5078, 0.7718], ["C", "2a", 0.1304, 0.4375, 0.5012], ["C", "2a", 0.1366, 0.6254, 0.0921], ["C", "2a", 0.2201, 0.0458, 0.4882], ["C", "2a", 0.2188, 0.7338, 0.7679], ["C", "2a", 0.2485, 0.5952, 0.827], ["C", "2a", 0.2568, 0.6878, 0.2483], ["C", "2a", 0.4045, 0.7862, 0.1878], ["C", "2a", 0.3874, 0.3087, 0.1977], ["C", "2a", 0.4097, 0.8067, 0.8765], ["C", "2a", 0.4591, 0.7235, 0.0372], ["H", "2a", 0.0096, 0.6918, 0.0267], ["H", "2a", 0.089, 0.043, 0.1774], ["H", "2a", 0.071, 0.4478, 0.3711], ["H", "2a", 0.0545, 0.5348, 0.1082], ["H", "2a", 0.062, 0.7719, 0.7874], ["H", "2a", 0.0902, 0.4111, 0.822], ["H", "2a", 0.1471, 0.3344, 0.5289], ["H", "2a", 0.1447, 0.7313, 0.3167], ["H", "2a", 0.2191, 0.745, 0.6396], ["H", "2a", 0.2691, 0.039, 0.6191], ["H", "2a", 0.249, 0.356, 0.1164], ["H", "2a", 0.2968, 0.4786, 0.5349], ["H", "2a", 0.3142, 0.8755, 0.1526], ["H", "2a", 0.335, 0.0901, 0.4243], ["H", "2a", 0.3566, 0.6157, 0.325], ["H", "2a", 0.3351, 0.2111, 0.2193], ["H", "2a", 0.3902, 0.5527, 0.787], ["H", "2a", 0.3678, 0.1923, 0.9396], ["H", "2a", 0.4236, 0.3606, 0.3126], ["H", "2a", 0.4769, 0.9892, 0.9295], ["H", "2a", 0.4474, 0.3094, 0.7214], ["O", "2a", 0.3416, 0.9345, 0.8981], ["N", "2a", 0.3166, 0.6059, 0.0052]], "relaxed_in": "r²SCAN+rVV10", "before_relaxation": {"source": "a measured one from the Crystallography Open Database", "space_group": "P2_1", "cell": {"a": 6.394, "b": 10.532, "c": 8.707, "beta": 102.68}, "sites": [["C", "2a", 0.0155, 0, 0.4055], ["C", "2a", 0.0537, 0.51, 0.7712], ["C", "2a", 0.1385, 0.4398, 0.5098], ["C", "2a", 0.1458, 0.6224, 0.0867], ["C", "2a", 0.2038, 0.0404, 0.4829], ["C", "2a", 0.2177, 0.7345, 0.77], ["C", "2a", 0.2471, 0.5969, 0.8261], ["C", "2a", 0.2624, 0.6867, 0.2375], ["C", "2a", 0.3968, 0.7851, 0.1752], ["C", "2a", 0.3983, 0.3034, 0.1993], ["C", "2a", 0.4071, 0.8036, 0.874], ["C", "2a", 0.4538, 0.7233, 0.0307], ["H", "2a", 0.029, 0.6785, 0.03], ["H", "2a", 0.061, 0.0409, 0.188], ["H", "2a", 0.079, 0.4458, 0.401], ["H", "2a", 0.082, 0.5397, 0.101], ["H", "2a", 0.092, 0.7664, 0.79], ["H", "2a", 0.096, 0.4218, 0.821], ["H", "2a", 0.162, 0.3548, 0.544], ["H", "2a", 0.163, 0.7217, 0.298], ["H", "2a", 0.217, 0.7455, 0.658], ["H", "2a", 0.249, 0.0298, 0.586], ["H", "2a", 0.27, 0.3457, 0.13], ["H", "2a", 0.289, 0.4767, 0.538], ["H", "2a", 0.305, 0.8567, 0.14], ["H", "2a", 0.308, 0.0837, 0.432], ["H", "2a", 0.352, 0.6267, 0.301], ["H", "2a", 0.359, 0.2177, 0.22], ["H", "2a", 0.365, 0.5628, 0.788], ["H", "2a", 0.399, 0.195, 0.956], ["H", "2a", 0.426, 0.3467, 0.29], ["H", "2a", 0.455, 0.9747, 0.923], ["H", "2a", 0.468, 0.3117, 0.749], ["O", "2a", 0.3446, 0.9307, 0.8957], ["N", "2a", 0.3178, 0.6055, 0]]}}, "values": {"formation_energy_eV_per_atom": -0.163, "energy_above_hull_meV_per_atom": 119, "cohesive_energy_eV_per_atom": 4.43, "band_gap_eV": 4.18, "gap_is_direct": false, "least_direct_gap_eV": 4.36, "density_g_per_cm3": 1.22, "volume_Å3_per_atom": 7.59, "magnetic_order": "none", "covalent_groups_of_non_metals_per_formula_unit": {"C12H21NO": 1}, "dimensions_of_bonding": 0, "is_polar": true, "nearest_neighbours_Å": {"H–O": 1.0, "C–H": 1.09, "C–C": 1.34, "C–O": 1.42, "C–N": 1.48}, "neighbours": {"C1": "3 C (1 at 1.34 and 2 at 1.50 Å)", "C2, C6, C8 and C9": "2 H at 1.09 to 1.10 Å (107 to 108° apart) and 2 C at 1.50 to 1.53 Å (C–C–C 102 to 113°)", "C3 and C10": "3 H at 1.09 to 1.10 Å and 1 C at 1.50 to 1.52 Å", "C4": "2 H at 1.09 and 1.10 Å (108° apart), 1 N at 1.48 Å and 1 C at 1.52 Å (N–C–C 102°)", "C5": "2 H at 1.09 Å (118° apart) and 1 C at 1.34 Å", "C7 and C12": "1 H at 1.10 Å, 1 N at 1.48 to 1.50 Å and 2 C at 1.52 to 1.58 Å", "C11": "1 O at 1.42 Å and 3 C (1 at 1.52, 1 at 1.53 and 1 at 1.58 Å)", "H1, H2, H3, H4, H5, H6, H7, H8, H9, H10, H11, H12, H13, H14, H15, H16, H17, H18, H19 and H21": "1 C at 1.09 to 1.10 Å", "H20": "1 O at 1.00 Å, facing 1 N at 1.76 Å (O–H···N 170°)", "O": "1 H at 1.00 Å and 1 C at 1.42 Å", "N": "3 C (2 at 1.48 and 1 at 1.50 Å)"}, "lowest_mixture_of_other_formulas": [{"formula": "CH4", "space_group": "I-43m", "share_of_atoms": 0.571, "formation_energy_eV_per_atom": -0.258, "structure_is_from": "the Materials Project"}, {"formula": "C", "share_of_atoms": 0.229}, {"formula": "NH3·H2O", "space_group": "Pbca", "share_of_atoms": 0.2, "formation_energy_eV_per_atom": -0.675}], "energy_above_that_mixture_meV_per_atom": 119}, "measured": ["Measured at 193 K: a = 6.394 Å, b = 10.532 Å, c = 8.707 Å and β = 102.68° (Lambert et al., Journal of the American Chemical Society, 2005; COD 4100484). The relaxed volume is 7.1% smaller. In the measured cell, the relaxed fractional coordinates put every atom but H within 0.12 Å of its measured place, and every H within 0.31 Å. A measured place of H is often rough, above all where it was found with X-rays, which hardly see H and put it too near the atom that it is bonded to."], "notes_on_the_results": {"notes": ["DFT reaches this structure both by itself and after a learned potential has taken the relaxation's first steps. No distortion of lower symmetry was looked for, except any that an order of spins or orbitals brings, so the crystal may be unstable against one.", "Its volume ends 7% smaller than in the measured structure from which it began. The calculation leaves out thermal and zero-point expansion.", "The strongest bonds, judged by their lengths, form separate C₁₂H₂₁ON groups, and the shortest contact between those is H–N at 1.76 Å. Between atoms other than H it is O–N at 2.75 Å.", "No moments survive from a start with parallel spins.", "The band gap is indirect, from the zone-boundary point k = (0, 0, 0.5) to the zone-boundary point k = (0.5, 0, 0). The least direct gap lies at a point near k = (0.33, 0, −0.11). Here k is in the reciprocal axes of the conventional cell."]}, "run_times": {"relaxation_and_ground_state": ["The learned potential PET-MAD, first guess at the structure, which DFT may not use (70 atoms): 49 s on 4 vCPUs (AMD EPYC).", "r²SCAN+rVV10 single point, 2 runs (70 atoms, 20 k-points, spin-polarised): 19 to 35 s each on 16 vCPUs (Intel Xeon).", "r²SCAN+rVV10 relaxation, 4 runs (70 atoms): from 34 s (12 k-points, 6 steps) to 59 s (20 k-points, 12 steps) on 16 vCPUs (Intel Xeon), summing to 3.2 min.", "r²SCAN+rVV10 single point with band energies, 2 runs (70 atoms, 20 k-points): 30 s (bands at 30 k-points) and 50 s (bands at 75 k-points) on 16 vCPUs (Intel Xeon).", "Together these used 90 vCPU-minutes."]}}